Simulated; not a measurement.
{"formula": "CsRb2Hg2Br7", "space_group": "I4/mmm", "property": "band gap", "method": {"name": "HSE06, without phonons or spin–orbit coupling, but for the values that name the coupling", "program": "dft", "known_error": "In our tests on 27 semiconductors to which it gave under 1 eV, HSE06 missed the measured gap by 0.2 eV on average."}, "notes": ["The change that spin–orbit coupling makes to the gap is from HSE06 made self-consistent with it.", "In our tests on 16 gaps under 4 eV, HSE06 with the coupling was 0.2 eV narrower than measured on average, and it can be 1 eV narrower in an ionic crystal.", "Coordinates of k are in the reciprocal axes of the conventional cell."], "structure": {"cell": {"a": 5.558, "c": 27.622}, "sites": [["Cs", "2a", 0, 0, 0], ["Rb", "4e", 0, 0, 0.1773], ["Hg", "4e", 0, 0, 0.3976], ["Br", "2b", 0, 0, 0.5], ["Br", "4e", 0, 0, 0.2995], ["Br", "8g", 0, 0.5, 0.0967]], "relaxed_in": "r²SCAN+rVV10", "starting_structure": "a calculated one from the Alexandria database"}, "values": {"band_gap_eV": 0.78, "gap_type": "indirect", "valence_top_at": "zone-boundary point k = (0.5, 0.5, 0.5)", "conduction_bottom_at": "Γ", "least_direct_gap_eV": 1.88, "least_direct_gap_at": "Γ", "band_gap_with_spin_orbit_eV": 0.73, "least_direct_gap_with_spin_orbit_eV": 1.7}, "ground_state": {"method": "r²SCAN+rVV10", "program": "dft", "energy_above_hull_meV_per_atom": 24, "band_gap_eV": 0.31, "band_gap_with_spin_orbit_eV": 0.26, "magnetic_order": "none"}, "run_times": {"this_property": ["HSE06 single point with band energies, 2 runs (12 atoms): 12 s (9 k-points, bands at 1 k-point) and 35 s (49 k-points, bands at 5 k-points) on 16 vCPUs (Intel Xeon).", "HSE06+SOC single point with band energies (12 atoms, 9 k-points, bands at 1 k-point): 69 s on 16 vCPUs (Intel Xeon).", "Together these used 31 vCPU-minutes."]}}